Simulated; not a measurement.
{"formula": "Mn2Hf3S8", "space_group": "C2/m", "property": "refractive index and optical absorption", "method": {"name": "r²SCAN by independent particles, moved to HSE06's gap, without excitons, local fields, phonons or spin–orbit coupling", "program": "dft", "known_error": "We have no test on magnets, and in our tests on 54 other crystals with direct gaps over 1.2 eV, it missed the refractive index measured below the gap by 3% on average."}, "notes": ["In a magnet one shift for all transitions is crude, and those within an ion's own shell, which colour many such crystals, are missing.", "The onsets share the error of HSE06's gap. In our tests on eight chalcogenides of divalent manganese, HSE06 missed the measured gap by 0.3 eV on average, and was about 1 eV too narrow in the one oxide.", "The remaining notes are on the crystal's structure and ground state.", "r²SCAN can choose the wrong magnetic order, or give one to a crystal that really has none."], "caution": "Some of these results are doubtful; see the notes after them.", "structure": {"cell": {"a": 12.002, "b": 7.289, "c": 6.407, "beta": 95.86}, "sites": [["Mn", "4i", 0.2822, 0, 0.9371], ["Hf", "2a", 0, 0, 0], ["Hf", "4h", 0, 0.254, 0.5], ["S", "4i", 0.1173, 0, 0.3493], ["S", "4i", 0.3813, 0, 0.6271], ["S", "8j", 0.1262, 0.2385, 0.851]], "relaxed_in": "r²SCAN", "starting_structure": "a calculated one from the Alexandria database"}, "values": {"refractive_index_at_long_wavelengths": 2.76, "electronic_permittivity": 7.63, "refractive_index_at_589_nm": 3.21, "refractive_index_at_589_nm_by_polarisation": {"at 28° from a": 3.07, "along b": 3.21, "at 33° from c": 3.35}, "birefringence_at_long_wavelengths": 0.088, "birefringence_at_589_nm": 0.277, "abbe_number": null, "onset_of_direct_absorption_at_1_per_μm_eV": 2.1, "onset_above_band_gap_eV": 0.49, "onset_of_direct_absorption_at_10_per_μm_eV": 2.6, "direct_absorption_at_589_nm_per_μm": 1.1, "efficiency_of_an_ideal_solar_cell_0.5_μm_thick_by_direct_absorption_percent": 16.0}, "ground_state": {"method": "r²SCAN", "program": "dft", "energy_above_hull_meV_per_atom": 40, "magnetic_order": "antiferromagnetic"}, "notes_on_the_results": {"notes": ["Every transition is moved up by 0.74 eV, which makes the least direct gap 1.63 eV, as in HSE06. That is also its band gap, to within 0.02 eV.", "The transition across r²SCAN's least direct gap is forbidden or nearly so: its Kane energy 2|p|²/m is under 0.01 eV. The first transition at that point whose mean Kane energy is 1 eV or more lies 1.83 eV higher.", "Direct absorption that is under 1 per μm, but can still matter in a thick piece, begins at the least direct gap of 1.63 eV.", "Some polarisation reaches 1 per μm at 2.06 eV, and at 2.30 eV all of them do, a spread of 0.23 eV. The first polarisation lies at 31° from c and the last at 26° from a, 89° apart.", "Up to 9 eV, the mean ε₂, smoothed by 0.1 eV, has peaks of 9.4 at 3.9 eV and 7.1 at 7.8 eV.", "Light of 589 nm lies above the direct gap, so the index there is the real part of a complex one, which we haven't tested and which can change fast with the wavelength. The mean index rises by 0.4968 from 656 to 486 nm, for an Abbe number of 4.5, which doesn't count, since the crystal absorbs at or near those wavelengths.", "Sunlight (AM1.5G) offers 25.0 mA/cm² above the band gap of 1.62 eV, of which a film 500 nm thick on a mirror, with no reflection at its front, absorbs 13.4. With only the radiative loss of a perfect absorber with that gap, a film's efficiency would be 16.0%.", "The remaining notes are on the crystal's structure and ground state.", "Without a U, the gap in r²SCAN of a compound with moments on an open d shell can be several times too narrow."]}, "run_times": {"this_property": ["HSE06 single point with band energies (26 atoms, 18 k-points, bands at 4 k-points, spin-polarised): 74 s on 32 vCPUs (AMD EPYC).", "r²SCAN single point with independent-particle optics (26 atoms, 72 k-points, 311 bands, k·p interpolation between the k-points, spin-polarised): 3.4 min on 16 vCPUs (AMD EPYC).", "r²SCAN single point with independent-particle optics (26 atoms, 72 k-points, 1 k-point for the optics, 87 empty bands, spin-polarised): 63 s on 16 vCPUs (AMD EPYC).", "Together these used 1.8 vCPU-hours."]}}